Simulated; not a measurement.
{"formula": "LuPoBr", "space_group": "Pmmn", "property": "refractive index and optical absorption", "method": {"name": "r²SCAN with spin–orbit coupling, by independent particles, with the shift that would give HSE06's gap without the coupling, and without excitons, local fields or phonons", "program": "dft", "known_error": "In our tests it missed 15 measured gaps of compounds of Tl, Pb or Bi by 0.4 eV on average, mostly too low, and eight refractive indices were 4% too high."}, "notes": ["Each transition is smeared by 0.1 eV, which limits how well an onset is placed.", "Local fields would lower the index and the absorption most for light polarised perpendicular to its layers. In our tests on four layered semiconductors, that index less the one within the layers was 0.2 to 0.6 too high, so a large birefringence may be half the real one, and a small one many times too small or of the wrong sign.", "The remaining notes are on the crystal's structure and ground state.", "Nearly all the compounds of Po from which the hull is built are copies of like elements' compounds, so a missing competing phase is likelier than usual.", "The ground state's two gaps alone don't show whether spin–orbit coupling has inverted the bands.", "Without spin–orbit coupling, the gap in r²SCAN+rVV10 of a compound of Pb, Bi or Po can be far wider than the real one, as it is in PbTe and Bi₂Te₃.", "With spin–orbit coupling a gap in r²SCAN+rVV10 is usually too narrow, unless the bands are inverted, so it needn't be nearer the real one than the gap without."], "caution": "Some of these results are doubtful; see the notes after them.", "values": {"refractive_index_at_long_wavelengths": 2.61, "electronic_permittivity": 6.83, "refractive_index_at_589_nm": 3.27, "refractive_index_at_589_nm_by_polarisation": {"along a": 3.28, "along b": 3.82, "along c": 2.6}, "birefringence_at_long_wavelengths": 0.501, "birefringence_at_589_nm": 1.226, "abbe_number": null, "onset_of_direct_absorption_at_1_per_μm_eV": 2.03, "onset_above_band_gap_eV": 1.01, "onset_of_direct_absorption_at_10_per_μm_eV": 2.38, "direct_absorption_at_589_nm_per_μm": 2.7, "efficiency_of_an_ideal_solar_cell_0.5_μm_thick_by_direct_absorption_percent": 9.7}, "structure": {"origin_choice": 2, "cell": {"a": 4.143, "b": 6.126, "c": 8.111}, "sites": [["Lu", "2a", 0.25, 0.25, 0.141], ["Po", "2b", 0.25, 0.75, 0.1429], ["Br", "2b", 0.25, 0.75, 0.6335]], "relaxed_in": "r²SCAN+rVV10", "starting_structure": "a guess, made by putting other elements into another crystal's structure, with its cell estimated from like compounds, by learned potentials and a fit to DFT's volumes"}, "ground_state": {"method": "r²SCAN+rVV10", "program": "dft", "energy_above_hull_meV_per_atom": 34, "magnetic_order": "none"}, "notes_on_the_results": {"notes": ["Every transition is moved up by 0.33 eV, which without the coupling would make the least direct gap 1.66 eV, as in HSE06. The coupling narrows r²SCAN's least direct gap by 0.40 eV, to 0.92 eV, which the shift makes 1.26 eV. It narrows r²SCAN's band gap by 0.37 eV, and the same change turns the 1.39 eV in HSE06 into 1.03 eV.", "Direct absorption that is under 1 per μm, but can still matter in a thick piece, begins at the least direct gap of 1.26 eV. The absorption at 589 nm is rough: near that height above the edge, a sum on this k-mesh without the coupling can give over three times the converged absorption. The absorption that is given below without the coupling is the converged one.", "Some polarisation reaches 1 per μm at 2.00 eV, and at 2.27 eV all of them do, a spread of 0.28 eV. By axis, it is first reached at 2.08 eV along a, 2.00 eV along b and 2.27 eV along c.", "Up to 8 eV, the mean ε₂, smoothed by 0.1 eV, has peaks of 8.6 at 2.7 eV, 6.8 at 5.7 eV and 6.6 at 6.8 eV.", "Light of 589 nm lies above the direct gap, so the index there is the real part of a complex one, which we haven't tested and which can change fast with the wavelength. The mean index rises by 0.6347 from 656 to 486 nm, for an Abbe number of 3.6, which doesn't count, since the crystal absorbs at or near those wavelengths.", "Sunlight (AM1.5G) offers 46.8 mA/cm² above the band gap of 1.03 eV, of which a film 500 nm thick on a mirror, with no reflection at its front, absorbs 15.0 by direct transitions. With only the radiative loss of a perfect absorber with that gap, a film's efficiency would be 9.7%.", "Without the coupling, by the same functional and shift, absorption would reach 1 per μm at 2.47 eV, which is 1.08 eV above its band gap of 1.39 eV; the spread between polarisations would be 0.57 eV; at 589 nm the absorption would be 0.04 per μm and the index 2.88; a film's efficiency would be 7.1%."]}, "run_times": {"this_property": ["r²SCAN single point, 2 runs (6 atoms): 5 s (54 k-points) and 11 s (200 k-points) on 4 vCPUs (AMD EPYC).", "r²SCAN single point with band energies, 3 runs (6 atoms, 54 k-points): from 6 s (bands at 14 k-points) to 13 s (bands at 78 k-points) on 4 vCPUs (AMD EPYC), summing to 27 s.", "HSE06 single point with band energies (6 atoms, 108 k-points, bands at 2 k-points): 55 s on 16 vCPUs (Intel Xeon).", "r²SCAN+SOC single point with band energies (6 atoms, 54 k-points, with a search for the band edges over many further k-points): 5.5 min on 16 vCPUs (Intel Xeon).", "r²SCAN+SOC single point with independent-particle optics (6 atoms, 128 k-points, 3,456-point k-mesh for the optics, 92 empty bands): 46 min on 32 vCPUs (Intel Xeon).", "r²SCAN single point with independent-particle optics (6 atoms, 128 k-points, 3,456-point k-mesh for the optics, 46 empty bands): 3.1 min on 16 vCPUs (Intel Xeon).", "r²SCAN single point with independent-particle optics (6 atoms, 90 k-points, 46 empty bands, k·p interpolation between the k-points): 4.1 min on 4 vCPUs (Intel Xeon).", "Together these used 28 vCPU-hours."]}}